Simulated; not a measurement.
{"material": "amorphous SiO₂/largely crystalline HfO₂ with an oxide layer of 50% Dy and 50% Sn", "family": "dipole layers between amorphous silica and largely crystalline hafnia", "design": {"dopant": "Sn", "codopant": "Dy", "share": 50}, "added_cations_1e14_per_cm2": {"Dy": 3.63, "Sn": 3.63}, "method": "Learned potentials made this structure. NEP89 quenched the two films, and PET-MAD relaxed them, and then, with every mass set to 25 u, melted the middle of the stack at 5000 K, held it at 3200 K for 4.5 ps, cooled it to 1400 K in 9 ps and then to 100 K, and relaxed it. r²SCAN in our DFT code at 500 eV (PAW, Γ point, dipole correction) then relaxed it for up to 12 steps, towards 0.12 eV/Å. Atoms tagged 0 stayed where the potentials put them, and those tagged 2 moved as one body. The undoped stacks' and crystalline oxides' values were calculated beforehand in our DFT code, with the same PAW files. A threshold shift is the vacuum step of a blank, which is the same stack with a layer of HfO₂, less this stack's. The learned potential is poor for open 4f shells, so it melted Y in place of Dy, and only the DFT relaxation tells the two apart. There Dy is trivalent, with its 4f electrons held in the core, so their levels are left out of the gap.", "check_against_measurements": "This method missed its check: for six elements, differences between mean shifts were 0.32 V off, where 0.25 was allowed and predicting no change gives 0.44. That supports a large change's direction, and not its size. The other quantities are unchecked. Measured with Dy alone, in other stacks: about −0.25 V from a 1 nm cap, of which an unknown share reached the interface (Van Elshocht et al., Journal of Vacuum Science and Technology B 27, 209, 2009). No measured shift was compared for Sn.", "limits": "There is no silicon channel, gate metal or fixed charge, and the layer was put at the interface by hand. The potentials have no explicit long-range electrostatics. PET-MAD's energies favour large dipoles more than r²SCAN's do, so it probably exaggerates differences between layers. The slab's free faces can set its gap. The melt's height is fixed by an assumed volume for each oxide, which the added thickness mostly repeats.", "note": "This is one small glass. Its step scatters from glass to glass by 0.6 to 1.2 V, depending on the layer, so only the mean of many is a prediction. A state's shares are as our DFT code divides it among the atoms, and another division would give other shares.", "caution": "Some of these results are doubtful; see the notes after them.", "zero_of_the_shifts": "The blank only adds HfO₂ to HfO₂, which should shift nothing, yet its vacuum step lies 0.26 ± 0.05 V from that of the stack with no layer, for an unknown cause. So the zero of these shifts is unsure by about that much, and those from the blank were mostly more negative than the measured ones. This layer's mean shift is negative from the blank and positive from the stack with no layer, so the calculation doesn't show which way it moves a threshold.", "threshold_shift_of_all_cells_V": {"mean": -0.231, "standard_error": 0.069, "cells": 121, "mean_from_the_stack_with_no_layer": 0.03}, "r2SCAN": {"vacuum_step_hafnia_less_silica_eV": -1.074, "slab_gap_eV": 3.057, "highest_filled_state_shares": {"O": 0.95, "Si": 0.0, "Hf": 0.03, "Sn": 0.01, "Dy": 0.0}, "lowest_empty_state_shares": {"O": 0.6, "Si": 0.03, "Hf": 0.04, "Sn": 0.3, "Dy": 0.04}, "threshold_shift_V": -0.615, "largest_force_left_eV_per_angstrom": 1.846, "dopants": {"Dy": {"effective_coordination_number": 5.61, "oxygen_bond_angstrom": 2.272, "share_of_its_oxygens_on_Si": 0.3, "share_of_its_oxygens_on_Hf": 0.5}, "Sn": {"effective_coordination_number": 4.33, "oxygen_bond_angstrom": 1.989, "share_of_its_oxygens_on_Si": 0.24, "share_of_its_oxygens_on_Hf": 0.53}}, "Si_O_Si_bridges": 44, "oxygens_on_one_Si": 8, "O_O_bonds": 0}, "structure_from_the_learned_potentials": {"cell_angstrom": [10.5, 10.5, 29.0], "elements": "O O O O O O O O O Si O O Si Si O Si Si Si O O O O O O O Si O O O O O Si O O O O O O O O O O Si Si Si O Si O O O Si O O O Si Si O O Si Si Si O Si O Si Si O O Si O Si Si O Hf O O O O O O O Hf Hf O O O Hf Hf O Hf O O O Hf Hf O Hf O O O Hf O O O O O O Hf O O O O Hf O O Hf O Hf Hf O O O O Hf O Hf O O O O O Hf O Hf Hf O Hf Hf O Hf O Hf O O O O Sn O Sn O Sn Sn O O O Dy Dy O O O Dy O Dy O O O", "tags": "1001000100101011101011011101100011011110001100100000001011101111101100002221211212211121211222111111121212112122211111221221121112222212212221221111111111111111111111", "positions_angstrom": [[4.544, 6.171, 15.679], [7.977, 2.748, 6.761], [0.426, 9.484, 7.343], [3.676, 7.807, 9.951], [2.584, 2.646, 5.633], [4.185, 0.449, 6.094], [9.515, 9.741, 5.156], [1.793, 5.919, 9.835], [2.039, 4.202, 7.66], [7.746, 1.691, 7.956], [0.997, 0.018, 14.859], [6.371, 1.012, 7.499], [2.478, 0.993, 9.371], [0.568, 9.525, 5.717], [8.137, 5.176, 12.819], [5.317, 5.112, 9.566], [2.274, 7.279, 10.599], [9.56, 9.828, 8.131], [7.866, 0.36, 11.424], [1.297, 8.131, 5.219], [8.526, 5.932, 10.131], [3.553, 10.337, 9.689], [8.597, 4.931, 5.519], [9.165, 9.87, 14.156], [7.607, 2.218, 9.464], [4.335, 2.556, 11.068], [0.085, 3.268, 6.131], [10.132, 6.649, 12.073], [5.774, 6.303, 10.586], [8.351, 9.051, 7.375], [9.152, 0.88, 7.961], [5.559, 10.349, 6.752], [4.889, 3.987, 10.599], [1.004, 5.18, 13.819], [2.138, 6.81, 7.395], [1.283, 8.474, 10.29], [9.594, 9.468, 9.704], [6.214, 3.919, 14.136], [3.062, 2.304, 10.087], [9.245, 4.48, 8.103], [2.243, 1.184, 7.786], [7.773, 6.522, 7.47], [0.903, 6.62, 13.102], [6.04, 7.625, 11.42], [9.147, 3.828, 6.595], [1.614, 5.299, 5.336], [7.631, 3.687, 13.338], [8.038, 7.598, 5.134], [1.598, 0.23, 5.384], [6.657, 4.666, 8.73], [1.607, 3.85, 6.141], [4.051, 5.562, 8.653], [10.165, 6.702, 6.499], [6.602, 9.758, 5.613], [7.153, 1.679, 10.927], [1.216, 6.734, 6.06], [1.069, 0.61, 10.051], [0.321, 9.882, 12.228], [4.554, 9.114, 9.472], [2.69, 1.112, 6.216], [8.616, 6.266, 11.714], [7.629, 7.601, 11.897], [0.229, 9.51, 13.805], [5.818, 8.955, 10.506], [0.402, 9.758, 10.629], [8.066, 5.465, 8.651], [5.527, 1.481, 10.848], [7.486, 2.882, 11.967], [8.619, 6.443, 6.098], [5.19, 9.317, 7.984], [2.451, 5.576, 8.408], [8.099, 9.102, 5.764], [5.486, 4.041, 22.049], [4.017, 7.542, 23.436], [2.721, 2.295, 23.811], [4.176, 5.865, 19.637], [5.163, 9.291, 23.862], [4.504, 4.055, 17.964], [7.247, 5.806, 20.073], [8.016, 4.043, 21.859], [1.7, 3.917, 18.357], [6.603, 5.791, 22.34], [1.352, 2.294, 22.336], [1.536, 2.121, 20.201], [9.755, 7.227, 18.807], [3.877, 2.608, 12.602], [1.354, 9.293, 22.334], [0.666, 5.835, 18.065], [10.414, 2.291, 23.863], [2.867, 0.506, 19.723], [4.468, 7.756, 18.032], [2.722, 9.296, 23.809], [2.72, 5.798, 23.81], [4.016, 0.541, 23.439], [8.012, 3.906, 19.716], [7.157, 8.148, 18.072], [3.152, 4.107, 19.69], [4.103, 9.298, 20.087], [9.634, 4.323, 18.47], [4.067, 2.25, 19.711], [5.521, 9.376, 18.637], [2.766, 7.543, 21.852], [1.553, 9.335, 20.181], [5.161, 5.791, 23.862], [9.609, 9.111, 16.749], [7.971, 5.794, 23.816], [6.772, 2.303, 20.21], [5.451, 2.188, 18.118], [0.236, 4.044, 22.05], [6.804, 9.324, 20.258], [0.237, 7.544, 22.049], [10.415, 9.293, 23.862], [9.267, 7.543, 23.442], [8.612, 3.034, 14.482], [9.344, 2.348, 20.057], [5.168, 5.896, 17.535], [1.514, 0.491, 18.03], [0.245, 9.209, 18.455], [4.015, 4.041, 23.44], [8.017, 0.543, 21.857], [9.309, 9.486, 19.84], [7.973, 2.295, 23.817], [8.018, 7.542, 21.858], [0.287, 2.44, 18.602], [1.619, 5.851, 20.085], [6.604, 2.293, 22.342], [1.66, 7.73, 18.152], [6.737, 0.518, 18.231], [2.854, 2.605, 15.065], [2.766, 0.544, 21.853], [5.488, 0.543, 22.05], [9.269, 0.542, 23.44], [0.238, 0.543, 22.046], [1.352, 5.795, 22.336], [3.006, 7.554, 19.693], [5.163, 2.292, 23.866], [6.604, 9.293, 22.339], [8.167, 0.677, 19.675], [5.49, 7.542, 22.049], [9.266, 4.042, 23.443], [7.972, 9.296, 23.815], [8.128, 7.686, 19.798], [2.764, 4.043, 21.855], [10.414, 5.793, 23.864], [7.185, 3.34, 17.918], [6.992, 8.28, 15.084], [5.034, 7.83, 14.813], [0.154, 2.871, 16.33], [8.294, 7.579, 16.467], [4.958, 1.857, 16.215], [1.58, 4.06, 15.369], [4.922, 2.401, 14.274], [7.045, 5.887, 16.83], [1.856, 5.602, 16.498], [5.289, 7.971, 12.826], [8.489, 4.252, 16.368], [7.223, 9.818, 13.122], [9.672, 6.115, 16.368], [2.246, 6.92, 12.188], [6.033, 0.826, 13.873], [2.977, 0.496, 16.108], [3.949, 9.328, 15.309], [9.607, 0.84, 15.763], [9.452, 0.959, 17.974], [4.152, 0.32, 18.061], [0.676, 7.954, 14.037]]}, "structure_after_r2SCAN": {"cell_angstrom": [10.5, 10.5, 29.0], "elements": "O O O O O O O O O Si O O Si Si O Si Si Si O O O O O O O Si O O O O O Si O O O O O O O O O O Si Si Si O Si O O O Si O O O Si Si O O Si Si Si O Si O Si Si O O Si O Si Si O Hf O O O O O O O Hf Hf O O O Hf Hf O Hf O O O Hf Hf O Hf O O O Hf O O O O O O Hf O O O O Hf O O Hf O Hf Hf O O O O Hf O Hf O O O O O Hf O Hf Hf O Hf Hf O Hf O Hf O O O O Sn O Sn O Sn Sn O O O Dy Dy O O O Dy O Dy O O O", "tags": "1001000100101011101011011101100011011110001100100000001011101111101100002221211212211121211222111111121212112122211111221221121112222212212221221111111111111111111111", "positions_angstrom": [[4.1, 6.746, 15.602], [7.977, 2.748, 6.761], [0.426, 9.484, 7.343], [3.68, 7.832, 9.919], [2.584, 2.646, 5.633], [4.185, 0.449, 6.094], [9.515, 9.741, 5.156], [1.791, 5.969, 9.828], [2.039, 4.202, 7.66], [7.746, 1.691, 7.956], [0.463, 0.333, 14.779], [6.371, 1.012, 7.499], [2.448, 1.028, 9.382], [0.568, 9.525, 5.717], [8.223, 5.418, 12.616], [5.309, 5.102, 9.567], [2.244, 7.365, 10.555], [9.56, 9.828, 8.131], [7.965, 0.605, 11.49], [1.297, 8.131, 5.219], [8.546, 6.109, 10.043], [3.531, 10.377, 9.677], [8.597, 4.931, 5.519], [8.906, 9.77, 13.838], [7.581, 2.286, 9.42], [4.358, 2.537, 11.14], [0.085, 3.268, 6.131], [10.058, 7.159, 11.939], [5.752, 6.306, 10.573], [8.351, 9.051, 7.375], [9.152, 0.88, 7.961], [5.559, 10.349, 6.752], [4.854, 3.959, 10.586], [0.67, 5.433, 13.603], [2.138, 6.81, 7.395], [1.31, 8.587, 10.178], [9.549, 9.472, 9.707], [6.453, 4.226, 14.127], [3.016, 2.263, 10.265], [9.245, 4.48, 8.103], [2.243, 1.184, 7.786], [7.773, 6.522, 7.47], [0.782, 6.912, 13.026], [5.894, 7.676, 11.361], [9.147, 3.828, 6.595], [1.614, 5.299, 5.336], [7.748, 3.96, 13.081], [8.038, 7.598, 5.134], [1.598, 0.23, 5.384], [6.657, 4.666, 8.73], [1.607, 3.85, 6.141], [4.051, 5.562, 8.653], [10.165, 6.702, 6.499], [6.602, 9.758, 5.613], [7.158, 1.809, 10.886], [1.216, 6.734, 6.06], [0.994, 0.667, 9.95], [0.376, 10.044, 12.168], [4.518, 9.156, 9.443], [2.69, 1.112, 6.216], [8.612, 6.582, 11.58], [7.484, 7.766, 11.832], [0.025, 9.673, 13.715], [5.796, 9.036, 10.456], [0.374, 9.817, 10.589], [8.066, 5.465, 8.651], [5.547, 1.44, 10.885], [7.247, 3.16, 11.784], [8.619, 6.443, 6.098], [5.19, 9.317, 7.984], [2.451, 5.576, 8.408], [8.099, 9.102, 5.764], [4.726, 4.646, 21.662], [3.257, 8.146, 23.05], [1.961, 2.899, 23.424], [3.456, 6.573, 19.344], [4.403, 9.896, 23.475], [4.11, 4.726, 17.831], [6.4, 6.373, 19.679], [7.256, 4.647, 21.472], [1.112, 4.441, 17.964], [5.843, 6.396, 21.953], [0.592, 2.899, 21.95], [0.806, 2.716, 19.854], [8.816, 7.723, 18.251], [4.137, 2.535, 12.76], [0.594, 9.898, 21.947], [-0.025, 6.435, 17.667], [9.654, 2.896, 23.476], [2.156, 1.152, 19.356], [3.582, 8.434, 17.672], [1.962, 9.9, 23.422], [1.96, 6.402, 23.423], [3.256, 1.146, 23.052], [7.32, 4.5, 19.29], [6.16, 8.481, 17.748], [2.506, 4.754, 19.336], [3.348, 9.938, 19.741], [9.003, 4.934, 18.207], [3.348, 2.87, 19.394], [4.75, 9.976, 18.297], [2.006, 8.148, 21.465], [0.793, 9.946, 19.809], [4.401, 6.395, 23.475], [8.777, 9.626, 16.459], [7.211, 6.399, 23.429], [6.018, 2.903, 19.798], [4.842, 2.774, 17.896], [-0.524, 4.648, 21.663], [6.059, 9.897, 19.88], [-0.523, 8.148, 21.662], [9.655, 9.898, 23.475], [8.507, 8.147, 23.055], [8.739, 3.246, 14.094], [8.586, 2.914, 19.678], [4.715, 6.642, 17.496], [0.89, 1.065, 17.685], [-0.511, 9.958, 18.078], [3.255, 4.645, 23.053], [7.257, 1.147, 21.47], [8.554, 9.987, 19.501], [7.213, 2.899, 23.43], [7.258, 8.146, 21.471], [-0.418, 3.014, 18.252], [0.89, 6.454, 19.677], [5.844, 2.898, 21.955], [0.804, 8.368, 17.781], [6.07, 1.031, 17.885], [2.01, 2.922, 14.963], [2.006, 1.148, 21.466], [4.728, 1.148, 21.663], [8.509, 1.146, 23.054], [-0.522, 1.147, 21.659], [0.592, 6.399, 21.949], [2.194, 8.217, 19.296], [4.403, 2.896, 23.48], [5.844, 9.897, 21.952], [7.474, 1.227, 19.31], [4.73, 8.146, 21.662], [8.506, 4.647, 23.056], [7.212, 9.9, 23.428], [7.334, 8.258, 19.432], [2.004, 4.648, 21.468], [9.654, 6.398, 23.477], [6.706, 3.684, 17.504], [6.516, 8.61, 14.845], [4.541, 8.32, 14.609], [-0.592, 3.405, 16.215], [7.724, 7.92, 16.318], [4.483, 2.44, 15.895], [0.998, 4.467, 15.323], [5.411, 2.51, 14.244], [6.586, 6.246, 16.709], [1.268, 6.182, 16.201], [5.038, 8.054, 12.666], [7.963, 4.636, 15.958], [7.016, 9.897, 12.954], [9.123, 6.51, 15.909], [2.178, 7.103, 12.152], [6.896, 1.203, 14.314], [2.382, 1.056, 15.721], [3.778, 10.109, 14.705], [8.799, 1.164, 15.284], [8.885, 1.336, 17.696], [3.499, 1.004, 17.714], [0.681, 8.21, 14.024]]}, "notes_on_the_results": {"known_limit": "Where our DFT code holds a lanthanide's 4f shell in the core, it uses pslibrary's PAW files with an added f projector. That projector was set by agreement with VASP, so a repeat in VASP isn't wholly independent. "}, "run_times": ["melt and quench of 2 cells with the learned potential PET-MAD, 64 runs (166 atoms): 2,540 to 7,335 s each on 4 vCPUs (AMD EPYC, Intel Xeon).", "r²SCAN relaxation in our DFT code, 127 runs (166 atoms): 110 to 2,167 s each on 16 vCPUs (AMD EPYC, Intel Xeon).", "HSE06 single point in our DFT code, 3 runs (166 atoms): 571 to 743 s each on 16 vCPUs (AMD EPYC)."]}